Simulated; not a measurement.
{"formula": "MgCdSe2", "space_group": "P-4m2", "property": "point defect", "of": {"defect": "F on Se's site"}, "method": {"name": "r²SCAN+rVV10 supercell at one k-point, searched from several starting structures in PBEsol, corrected for its size, and set against HSE06's band edges", "program": "VASP 6.6.1, with our DFT code for the band edges and the permittivity, and pydefect 0.10.1 for the correction", "known_error": "Twenty donors' levels were 0.15 eV from measured ones on average, but the seven deeper than 0.1 eV were 0.4 off and the worst 1.4; formation energies were 0.5 eV off for Schottky and Frenkel pairs, nearly all in halides, and a like calculation of neutral oxygen vacancies was 0.8 eV off."}, "notes": ["Charges from +1 to −1 were calculated, in a supercell of 48 atoms whose images lie 11.3 Å apart. There, at one k-point, VASP relaxed ten defect structures with PBEsol, and then, with r²SCAN+rVV10, the best at each charge that the defect held. A relaxation stops, often at its first step in the second functional, once it is predicted to gain under 4 meV more in the first or 8 meV in the second, and that gain is counted. One that runs out of steps may have up to 50 meV left. The size correction (after Kumagai and Oba) uses a static permittivity of 7.9 to 8.1 by axis.", "The remaining notes are on the crystal's structure and ground state.", "The gap in r²SCAN+rVV10 is typically 20 to 30% too narrow, by our tests."], "caution": "Some of these results are doubtful; see the notes after them.", "values": {"host_band_gap_eV": 2.49, "stable_charges": [1, -1], "further_charges_may_be_stable": true, "transition_levels": [{"charges": "+1/-1", "above_valence_band_eV": 1.91, "below_conduction_band_eV": 0.58}], "formation_energy_with_fermi_level_at_valence_band_top_eV": {"+1": -0.07, "-1": 3.75}, "formation_energy_with_fermi_level_in_mid_gap_eV": 1.17, "growth_for_these_energies": {"favours_the_defect": "most", "chemical_potentials_from_elements_at_0_K_eV": {"F": -5.06, "Se": -1.45}, "in_equilibrium_with": ["the phases into which the crystal would decompose, in its place", "elemental Cd", "solid MgF₂ from the Materials Project"]}}, "structure": {"cell": {"a": 4.259, "c": 5.991}, "sites": [["Mg", "1a", 0, 0, 0], ["Cd", "1c", 0.5, 0.5, 0.5], ["Se", "2g", 0, 0.5, 0.2388]], "relaxed_in": "r²SCAN+rVV10", "starting_structure": "a calculated one, made by putting other elements into a structure from the Materials Project or the Crystallography Open Database and relaxing it with the learned potential PET-OMat"}, "ground_state": {"method": "r²SCAN+rVV10", "program": "our DFT code", "energy_above_hull_meV_per_atom": 14, "magnetic_order": "none"}, "notes_on_the_results": {"notes": ["Aligned by the mean electrostatic potential, HSE06's valence-band top lies 0.30 eV below r²SCAN+rVV10's, and its conduction-band bottom 0.16 eV above r²SCAN+rVV10's, whose gap is 2.02 eV with the supercell's settings. Unless it is said below, a deep level stays put while those edges move, so its depth changes by that edge's shift.", "The level (+1/−1) is where those two charges cross, but the charge 0 may be stable between them, since the search for a trapped electron found only one that has at most a quarter of its orbital on any one atom, and whose depth this method can't give. Such a carrier can still be a small polaron that one atom shares with its neighbours. By r²SCAN or r²SCAN+rVV10, with the self-interaction taken out, most that we examined had over two thirds of their orbital on seven atoms. The charge of −1 may not be stable at all, since the state at a charge of 0 may lie lower.", "At a charge of +1, it has 2 Mg at 1.92 Å, where Se had 2 Mg at 2.57 Å and 2 Cd at 2.64 Å, and lies 0.8 Å off the site, and 2 Cd atoms have moved 0.6 to 0.7 Å away from the defect's site. At a charge of −1, it has 2 Mg at 1.89 Å, where Se had 2 Mg at 2.57 Å and 2 Cd at 2.64 Å, and lies 1.5 Å off the site, and 2 Cd atoms have moved 0.7 to 0.8 Å towards the defect's site.", "These energies put the crystal 14 meV per atom above its competing phases, which is within the functional's error, so the chemical potentials are those at which those phases coexist.", "These further numbers aren't settled. A state at a charge of 0 isn't counted, since a carrier might trap itself more deeply. If it is counted, then by r²SCAN+rVV10's own states, at +1, 0 and −1, the metastable (+1/0) lies 0.28 eV below the conduction-band bottom. At a charge of 0 the search for a trapped electron found one that is bound by 0.48 eV, but only 20% of it lies on its leading atom. The distortion that traps the electron costs 1.34 eV, so that its light would peak at 0.68 eV.", "F₂ is taken as no richer than at 1000 K and 1 bar, and all else is at 0 K. With the Fermi level less than 0.07 eV above the valence-band top its energy is below zero, so it would form until it had pushed the Fermi level back.", "Only the nearest neighbours are listed, so longer bonds may be left out. HSE06 often makes so wide a gap too narrow, by a few tenths of an eV or, in the widest, by over 2 eV, so levels may lie further from one edge or both than is given, and one just inside the true gap may be missed. The edges' error also passes into the formation energies of charged states, and of those with a shallow or localised carrier."]}, "run_times": {"this_property": ["Our DFT code, r²SCAN single point, 2 runs (4 atoms): 3 s (96 k-points) and 7 s (360 k-points) on 4 vCPUs (Intel Xeon).", "Our DFT code, r²SCAN single point with band energies, 3 runs (4 atoms): from 4 s (96 k-points, bands at 3 k-points) to 7 s (96 k-points, bands at 78 k-points) on 4 vCPUs (Intel Xeon), summing to 16 s.", "Our DFT code, HSE06 single point (4 atoms, 108 k-points): 14 s on 16 vCPUs (Intel Xeon).", "Our DFT code, r²SCAN DFPT Γ-point phonons, permittivity and Born charges with their ground state (4 atoms, 150 k-points, 600-point k-mesh for the field's response in a reduced basis): 3.1 min on 4 vCPUs (Intel Xeon).", "pydefect, finite-size charge corrections, 15 runs: 2 to 3 s each on 4 vCPUs, summing to 31 s.", "Its runs, timed or not, include those on the perfect crystal, and any on an element, but not those behind its hull of competing phases."]}}